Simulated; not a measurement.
{"material": "amorphous Be₀.₉Zr₀.₁O₁.₁ on GaN", "family": "amorphous insulators on GaN and silicon carbide", "design": {"channel": "GaN", "host": "Be", "guest": "Zr", "share": 0.1, "nitrogen": 0}, "what": "one periodic stack of amorphous Be₀.₉Zr₀.₁O₁.₁ and GaN(0001), with two interfaces", "formula": "Be63Ga120Zr7H18N120O86", "method": "Quenched from the melt with the learned potential PET-MAD, and partly relaxed in r²SCAN with the channel's inner planes held. The barriers use this stack's line-up, HSE06 edges for the channel, and dielectric-dependent PBE0 edges for the vibrating glass. The channel is two mirrored halves, whose backs are capped with hydrogen and face each other across a gap.", "check_against_measurements": {"summary": "Barriers for holes were compared with 18 photoemission values from three groups, mostly of simple oxides on GaN. A change of insulator within one group's values was 0.63 eV off, against 1.03 eV for predicting no change, but among the metal oxides alone it was hardly better than predicting no change. Barriers for electrons failed the same check (1.6 eV off, no better than no change), and oxynitrides, the interface's own dipole and the other properties are unchecked.", "properties": {"barrier for holes": {"bar": "missed, with an error in a change of 0.63 eV, where 0.5 was allowed and predicting no change gives 1.03", "least_change_taken_as_resolved": "0.65 eV"}}, "failed": {"barrier for electrons": "an error in a change of 1.63 eV, against a bar of 0.50 and 1.60 for predicting no change"}}, "known_limit": "Against 12 measured cases on GaN and SiC, ten of this method's conduction edges were within about 0.8 eV, as often high as low. MgO's was about 3 eV too low, and that of an oxide of Al and Ti 1.5 eV too high. So a change in the barrier for electrons between insulators was no better than predicting none.", "caveats": ["By our own rule, a cell is partly crystallised if its cations' strongest Bragg peak is over half a perfect crystal's. Glassy ones have 0.15 to 0.4 of it, and some lie between.", "The hybrid's gaps of these glasses can miss those of real films by about 2 eV either way. Silica's is 9.9 eV against a measured 8.9 (Afanas'ev and Stesmans, 2000), and MgO's barriers on GaN are 2.3 eV for holes and 0.1 for electrons, against a measured 1.2 and 2.8 (Supardan and colleagues, 2019)."], "quench_ps": 14.1, "partly_crystallised": false, "strongest_bragg_peak_of_the_cations": 0.154, "barriers_ev": {"electrons": 3.003, "holes": 1.45}, "r2scan_gap_at_one_k_point_ev": 2.307, "largest_force_left_ev_angstrom": 0.037, "structure_from_learned_potential": {"lattice_angstrom": [[9.567, 5.524, 0.0], [-9.567, 5.524, 0.0], [0.0, 0.0, 44.541]], "sites_fractional": [["Ga", 0.0047, 0.4992, 0.6292], ["Ga", 0.1683, 0.8275, 0.6283], ["Ga", 0.007, 0.0006, 0.6286], ["Ga", 0.1691, 0.3275, 0.6311], ["Ga", 0.3361, 0.6687, 0.628], ["Ga", 0.3367, 0.1549, 0.6319], ["Ga", 0.5039, 0.5009, 0.6315], ["Ga", 0.6731, 0.8342, 0.629], ["Ga", 0.5091, 0.9998, 0.6277], ["Ga", 0.6788, 0.3436, 0.6316], ["Ga", 0.8404, 0.6708, 0.6266], ["Ga", 0.8404, 0.1671, 0.6292], ["N", 0.1684, 0.6633, 0.6138], ["N", 0.3383, 0.9927, 0.615], ["N", 0.1758, 0.1647, 0.6157], ["N", 0.3355, 0.4978, 0.6174], ["N", 0.5066, 0.8304, 0.6141], ["N", 0.5026, 0.3306, 0.6183], ["N", 0.6683, 0.665, 0.6154], ["N", 0.8388, 0.9995, 0.6144], ["N", 0.6743, 0.1738, 0.6165], ["N", 0.8412, 0.504, 0.6143], ["N", 0.0085, 0.8373, 0.6136], ["N", 0.006, 0.3331, 0.6156], ["Ga", 0.1664, 0.6662, 0.5708], ["Ga", 0.3337, 0.9992, 0.5714], ["Ga", 0.1682, 0.1664, 0.5719], ["Ga", 0.3334, 0.499, 0.5723], ["Ga", 0.5009, 0.8327, 0.5709], ["Ga", 0.5002, 0.3326, 0.573], ["Ga", 0.6662, 0.6663, 0.5715], ["Ga", 0.834, 0.9998, 0.5712], ["Ga", 0.6682, 0.1685, 0.572], ["Ga", 0.8344, 0.5001, 0.5711], ["Ga", 0.0016, 0.8345, 0.5706], ["Ga", 0.001, 0.3335, 0.5717], ["N", 0.0, 0.5, 0.5573], ["N", 0.1667, 0.8333, 0.5573], ["N", 0.0, 0.0, 0.5573], ["N", 0.1667, 0.3333, 0.5573], ["N", 0.3333, 0.6667, 0.5573], ["N", 0.3333, 0.1667, 0.5573], ["N", 0.5, 0.5, 0.5573], ["N", 0.6667, 0.8333, 0.5573], ["N", 0.5, 0.0, 0.5573], ["N", 0.6667, 0.3333, 0.5573], ["N", 0.8333, 0.6667, 0.5573], ["N", 0.8333, 0.1667, 0.5573], ["Ga", 0.0, 0.5, 0.5133], ["Ga", 0.1667, 0.8333, 0.5133], ["Ga", 0.0, 0.0, 0.5133], ["Ga", 0.1667, 0.3333, 0.5133], ["Ga", 0.3333, 0.6667, 0.5133], ["Ga", 0.3333, 0.1667, 0.5133], ["Ga", 0.5, 0.5, 0.5133], ["Ga", 0.6667, 0.8333, 0.5133], ["Ga", 0.5, 0.0, 0.5133], ["Ga", 0.6667, 0.3333, 0.5133], ["Ga", 0.8333, 0.6667, 0.5133], ["Ga", 0.8333, 0.1667, 0.5133], ["N", 0.1667, 0.6667, 0.4989], ["N", 0.3333, 1.0, 0.4989], ["N", 0.1667, 0.1667, 0.4989], ["N", 0.3333, 0.5, 0.4989], ["N", 0.5, 0.8333, 0.4989], ["N", 0.5, 0.3333, 0.4989], ["N", 0.6667, 0.6667, 0.4989], ["N", 0.8333, 1.0, 0.4989], ["N", 0.6667, 0.1667, 0.4989], ["N", 0.8333, 0.5, 0.4989], ["N", 0.0, 0.8333, 0.4989], ["N", 1.0, 0.3333, 0.4989], ["Ga", 0.1667, 0.6667, 0.455], ["Ga", 0.3333, 1.0, 0.455], ["Ga", 0.1667, 0.1667, 0.455], ["Ga", 0.3333, 0.5, 0.455], ["Ga", 0.5, 0.8333, 0.455], ["Ga", 0.5, 0.3333, 0.455], ["Ga", 0.6667, 0.6667, 0.455], ["Ga", 0.8333, 1.0, 0.455], ["Ga", 0.6667, 0.1667, 0.455], ["Ga", 0.8333, 0.5, 0.455], ["Ga", 0.0, 0.8333, 0.455], ["Ga", 1.0, 0.3333, 0.455], ["N", 0.0, 0.5, 0.4406], ["N", 0.1667, 0.8333, 0.4406], ["N", 0.0, 0.0, 0.4406], ["N", 0.1667, 0.3333, 0.4406], ["N", 0.3333, 0.6667, 0.4406], ["N", 0.3333, 0.1667, 0.4406], ["N", 0.5, 0.5, 0.4406], ["N", 0.6667, 0.8333, 0.4406], ["N", 0.5, 0.0, 0.4406], ["N", 0.6667, 0.3333, 0.4406], ["N", 0.8333, 0.6667, 0.4406], ["N", 0.8333, 0.1667, 0.4406], ["Ga", 0.0, 0.5, 0.3967], ["Ga", 0.1667, 0.8333, 0.3967], ["Ga", 0.0, 0.0, 0.3967], ["Ga", 0.1667, 0.3333, 0.3967], ["Ga", 0.3333, 0.6667, 0.3967], ["Ga", 0.3333, 0.1667, 0.3967], ["Ga", 0.5, 0.5, 0.3967], ["Ga", 0.6667, 0.8333, 0.3967], ["Ga", 0.5, 0.0, 0.3967], ["Ga", 0.6667, 0.3333, 0.3967], ["Ga", 0.8333, 0.6667, 0.3967], ["Ga", 0.8333, 0.1667, 0.3967], ["N", 0.1667, 0.6667, 0.3823], ["N", 0.3333, 1.0, 0.3823], ["N", 0.1667, 0.1667, 0.3823], ["N", 0.3333, 0.5, 0.3823], ["N", 0.5, 0.8333, 0.3823], ["N", 0.5, 0.3333, 0.3823], ["N", 0.6667, 0.6667, 0.3823], ["N", 0.8333, 1.0, 0.3823], ["N", 0.6667, 0.1667, 0.3823], ["N", 0.8333, 0.5, 0.3823], ["N", 0.0, 0.8333, 0.3823], ["N", 1.0, 0.3333, 0.3823], ["H", 0.3333, 1.0, 0.3594], ["H", 0.1667, 0.1667, 0.3594], ["H", 0.3333, 0.5, 0.3594], ["H", 0.5, 0.8333, 0.3594], ["H", 0.6667, 0.6667, 0.3594], ["H", 0.6667, 0.1667, 0.3594], ["H", 0.8333, 0.5, 0.3594], ["H", 0.0, 0.8333, 0.3594], ["H", 1.0, 0.3333, 0.3594], ["Ga", 0.9955, 0.4953, 0.001], ["Ga", 0.1578, 0.8313, 0.9991], ["Ga", 0.9931, 0.9938, 0.0028], ["Ga", 0.1643, 0.327, 0.0005], ["Ga", 0.3302, 0.667, 0.9989], ["Ga", 0.3288, 0.1621, 0.002], ["Ga", 0.4928, 0.4935, 0.0001], ["Ga", 0.6629, 0.8342, 0.9977], ["Ga", 0.4937, 0.0002, 0.9959], ["Ga", 0.6599, 0.3296, 0.0012], ["Ga", 0.8286, 0.6634, 0.0018], ["Ga", 0.8348, 0.1662, 0.0001], ["N", 0.1627, 0.6653, 0.0131], ["N", 0.3276, 0.9932, 0.014], ["N", 0.1616, 0.1602, 0.0161], ["N", 0.3277, 0.4998, 0.014], ["N", 0.4966, 0.8352, 0.0124], ["N", 0.4968, 0.3315, 0.0161], ["N", 0.6598, 0.6651, 0.0131], ["N", 0.8257, 0.9966, 0.0147], ["N", 0.664, 0.1628, 0.0128], ["N", 0.8284, 0.4955, 0.0149], ["N", 0.9947, 0.8286, 0.0159], ["N", 0.0005, 0.3322, 0.0152], ["Ga", 0.1668, 0.6669, 0.0577], ["Ga", 0.3331, 0.9988, 0.0578], ["Ga", 0.1665, 0.1661, 0.059], ["Ga", 0.3324, 0.5001, 0.0579], ["Ga", 0.5, 0.8344, 0.057], ["Ga", 0.4999, 0.3335, 0.059], ["Ga", 0.6653, 0.6669, 0.0577], ["Ga", 0.8318, 0.9995, 0.0584], ["Ga", 0.6659, 0.1654, 0.0574], ["Ga", 0.8328, 0.4993, 0.0586], ["Ga", 0.0003, 0.8331, 0.059], ["Ga", 0.0004, 0.3331, 0.0585], ["N", 0.0, 0.5, 0.0727], ["N", 0.1667, 0.8333, 0.0727], ["N", 0.0, 0.0, 0.0727], ["N", 0.1667, 0.3333, 0.0727], ["N", 0.3333, 0.6667, 0.0727], ["N", 0.3333, 0.1667, 0.0727], ["N", 0.5, 0.5, 0.0727], ["N", 0.6667, 0.8333, 0.0727], ["N", 0.5, 0.0, 0.0727], ["N", 0.6667, 0.3333, 0.0727], ["N", 0.8333, 0.6667, 0.0727], ["N", 0.8333, 0.1667, 0.0727], ["Ga", 0.0, 0.5, 0.1166], ["Ga", 0.1667, 0.8333, 0.1166], ["Ga", 0.0, 0.0, 0.1166], ["Ga", 0.1667, 0.3333, 0.1166], ["Ga", 0.3333, 0.6667, 0.1166], ["Ga", 0.3333, 0.1667, 0.1166], ["Ga", 0.5, 0.5, 0.1166], ["Ga", 0.6667, 0.8333, 0.1166], ["Ga", 0.5, 0.0, 0.1166], ["Ga", 0.6667, 0.3333, 0.1166], ["Ga", 0.8333, 0.6667, 0.1166], ["Ga", 0.8333, 0.1667, 0.1166], ["N", 0.1667, 0.6667, 0.131], ["N", 0.3333, 1.0, 0.131], ["N", 0.1667, 0.1667, 0.131], ["N", 0.3333, 0.5, 0.131], ["N", 0.5, 0.8333, 0.131], ["N", 0.5, 0.3333, 0.131], ["N", 0.6667, 0.6667, 0.131], ["N", 0.8333, 1.0, 0.131], ["N", 0.6667, 0.1667, 0.131], ["N", 0.8333, 0.5, 0.131], ["N", 0.0, 0.8333, 0.131], ["N", 1.0, 0.3333, 0.131], ["Ga", 0.1667, 0.6667, 0.1749], ["Ga", 0.3333, 1.0, 0.1749], ["Ga", 0.1667, 0.1667, 0.1749], ["Ga", 0.3333, 0.5, 0.1749], ["Ga", 0.5, 0.8333, 0.1749], ["Ga", 0.5, 0.3333, 0.1749], ["Ga", 0.6667, 0.6667, 0.1749], ["Ga", 0.8333, 1.0, 0.1749], ["Ga", 0.6667, 0.1667, 0.1749], ["Ga", 0.8333, 0.5, 0.1749], ["Ga", 0.0, 0.8333, 0.1749], ["Ga", 1.0, 0.3333, 0.1749], ["N", 0.0, 0.5, 0.1893], ["N", 0.1667, 0.8333, 0.1893], ["N", 0.0, 0.0, 0.1893], ["N", 0.1667, 0.3333, 0.1893], ["N", 0.3333, 0.6667, 0.1893], ["N", 0.3333, 0.1667, 0.1893], ["N", 0.5, 0.5, 0.1893], ["N", 0.6667, 0.8333, 0.1893], ["N", 0.5, 0.0, 0.1893], ["N", 0.6667, 0.3333, 0.1893], ["N", 0.8333, 0.6667, 0.1893], ["N", 0.8333, 0.1667, 0.1893], ["Ga", 0.0, 0.5, 0.2332], ["Ga", 0.1667, 0.8333, 0.2332], ["Ga", 0.0, 0.0, 0.2332], ["Ga", 0.1667, 0.3333, 0.2332], ["Ga", 0.3333, 0.6667, 0.2332], ["Ga", 0.3333, 0.1667, 0.2332], ["Ga", 0.5, 0.5, 0.2332], ["Ga", 0.6667, 0.8333, 0.2332], ["Ga", 0.5, 0.0, 0.2332], ["Ga", 0.6667, 0.3333, 0.2332], ["Ga", 0.8333, 0.6667, 0.2332], ["Ga", 0.8333, 0.1667, 0.2332], ["N", 0.1667, 0.6667, 0.2476], ["N", 0.3333, 1.0, 0.2476], ["N", 0.1667, 0.1667, 0.2476], ["N", 0.3333, 0.5, 0.2476], ["N", 0.5, 0.8333, 0.2476], ["N", 0.5, 0.3333, 0.2476], ["N", 0.6667, 0.6667, 0.2476], ["N", 0.8333, 1.0, 0.2476], ["N", 0.6667, 0.1667, 0.2476], ["N", 0.8333, 0.5, 0.2476], ["N", 0.0, 0.8333, 0.2476], ["N", 1.0, 0.3333, 0.2476], ["H", 0.3333, 1.0, 0.2705], ["H", 0.1667, 0.1667, 0.2705], ["H", 0.3333, 0.5, 0.2705], ["H", 0.5, 0.8333, 0.2705], ["H", 0.6667, 0.6667, 0.2705], ["H", 0.6667, 0.1667, 0.2705], ["H", 0.8333, 0.5, 0.2705], ["H", 0.0, 0.8333, 0.2705], ["H", 1.0, 0.3333, 0.2705], ["Zr", 0.7996, 0.9361, 0.9202], ["O", 0.4668, 0.9384, 0.856], ["O", 0.9381, 0.6274, 0.7113], ["Be", 0.2448, 0.3217, 0.6984], ["Be", 0.1406, 0.5988, 0.8146], ["Be", 0.4038, 0.1893, 0.6994], ["O", 0.0496, 0.1969, 0.7968], ["O", 0.6429, 0.8347, 0.9552], ["O", 0.5435, 0.9743, 0.6672], ["O", 0.9011, 0.7077, 0.8586], ["O", 0.646, 0.3309, 0.9591], ["O", 0.5255, 0.517, 0.6738], ["Be", 0.678, 0.6781, 0.7809], ["Be", 0.8846, 0.7919, 0.831], ["O", 0.8431, 0.6677, 0.9604], ["Be", 0.2764, 0.8553, 0.8216], ["Be", 0.9451, 0.0987, 0.7477], ["O", 0.1173, 0.8128, 0.9574], ["Zr", 0.1446, 0.2258, 0.8866], ["O", 0.9896, 0.2184, 0.8618], ["O", 0.8646, 0.719, 0.6665], ["Be", 0.4151, 0.8438, 0.6822], ["Be", 0.295, 0.2247, 0.7484], ["O", 0.2801, 0.7168, 0.8242], ["Be", 0.4637, 0.9436, 0.7777], ["Be", 0.4243, 0.0185, 0.9233], ["O", 0.0162, 0.5151, 0.6709], ["O", 0.4688, 0.1676, 0.9118], ["O", 0.8501, 0.1644, 0.7561], ["Be", 0.6747, 0.5285, 0.867], ["O", 0.7445, 0.2149, 0.8585], ["O", 0.095, 0.3877, 0.7486], ["O", 0.1443, 0.7976, 0.6706], ["O", 0.4374, 0.3119, 0.8616], ["O", 0.3664, 0.9118, 0.707], ["Be", 0.6991, 0.0139, 0.681], ["Be", 0.6184, 0.6955, 0.8337], ["O", 0.3432, 0.6951, 0.9561], ["O", 0.4828, 0.0396, 0.9558], ["O", 0.2974, 0.473, 0.7075], ["O", 0.1639, 0.2758, 0.9606], ["O", 0.6028, 0.088, 0.7768], ["Be", 0.9508, 0.3809, 0.7465], ["Be", 0.8546, 0.8478, 0.6796], ["Be", 0.9897, 0.7212, 0.6831], ["O", 0.4008, 0.6905, 0.8742], ["Zr", 0.7994, 0.4956, 0.9354], ["Be", 0.4175, 0.7646, 0.8434], ["O", 0.2641, 0.428, 0.8651], ["O", 0.7788, 0.0646, 0.8143], ["Zr", 0.6637, 0.986, 0.8555], ["Be", 0.6082, 0.4576, 0.7517], ["O", 0.4969, 0.6281, 0.9178], ["Be", 0.4223, 0.258, 0.8945], ["O", 0.3333, 0.0954, 0.6712], ["O", 0.3204, 0.6987, 0.6683], ["O", 0.4447, 0.4525, 0.9608], ["O", 0.6856, 0.4332, 0.8414], ["O", 0.1273, 0.4511, 0.8134], ["Be", 0.3689, 0.0962, 0.7907], ["Be", 0.1446, 0.3217, 0.7743], ["O", 0.7308, 0.0631, 0.9008], ["O", 0.2776, 0.0904, 0.7633], ["Be", 0.5387, 0.6871, 0.8848], ["O", 0.8463, 0.1425, 0.6701], ["Be", 0.9214, 0.3267, 0.9443], ["O", 0.9867, 0.633, 0.9085], ["O", 0.965, 0.5202, 0.7598], ["O", 0.353, 0.9534, 0.7965], ["Be", 0.127, 0.9682, 0.8468], ["Be", 0.272, 0.5567, 0.8823], ["O", 0.9765, 0.4754, 0.9594], ["Be", 0.3143, 0.2944, 0.9508], ["O", 0.7963, 0.3341, 0.8071], ["O", 0.1494, 0.5414, 0.9017], ["Be", 0.1678, 0.6387, 0.6834], ["O", 0.1403, 0.2745, 0.6708], ["O", 0.9362, 0.473, 0.8593], ["O", 0.6626, 0.0372, 0.7139], ["O", 0.5564, 0.5222, 0.774], ["O", 0.9945, 0.1185, 0.9166], ["Be", 0.9123, 0.7173, 0.8936], ["O", 0.69, 0.8373, 0.883], ["Be", 0.3306, 0.9143, 0.8714], ["Be", 0.2503, 0.4518, 0.8302], ["Be", 0.9625, 0.6159, 0.8475], ["O", 0.6687, 0.7988, 0.7635], ["Zr", 0.9378, 0.2635, 0.8242], ["Be", 0.9881, 0.4883, 0.8927], ["O", 0.5393, 0.1971, 0.7118], ["O", 0.664, 0.3578, 0.7621], ["O", 0.1448, 0.9606, 0.7134], ["Be", 0.8196, 0.8356, 0.7517], ["Be", 0.9685, 0.83, 0.9474], ["O", 0.1836, 0.6311, 0.7192], ["O", 0.7424, 0.7065, 0.8144], ["O", 0.9898, 0.9951, 0.6709], ["O", 0.5229, 0.712, 0.7139], ["Be", 0.6731, 0.3261, 0.7267], ["O", 0.711, 0.5199, 0.9005], ["Be", 0.5368, 0.7776, 0.7468], ["O", 0.569, 0.5867, 0.861], ["O", 0.2886, 0.336, 0.7678], ["O", 0.1641, 0.0827, 0.8697], ["O", 0.3145, 0.8816, 0.9066], ["Be", 0.4484, 0.4818, 0.9276], ["O", 0.0138, 0.1262, 0.7164], ["O", 0.3449, 0.3271, 0.9138], ["Be", 0.7871, 0.2156, 0.892], ["O", 0.6668, 0.4936, 0.7193], ["O", 0.4938, 0.225, 0.8066], ["Be", 0.6685, 0.7828, 0.7025], ["Be", 0.9885, 0.1551, 0.6823], ["Be", 0.4108, 0.4365, 0.7872], ["O", 0.0134, 0.6312, 0.8146], ["O", 0.166, 0.7996, 0.7509], ["Be", 0.1863, 0.9462, 0.7464], ["Be", 0.4215, 0.445, 0.8527], ["Be", 0.4925, 0.1956, 0.9482], ["Zr", 0.1873, 0.7087, 0.93], ["O", 0.9657, 0.9725, 0.9617], ["Be", 0.0609, 0.6524, 0.7371], ["O", 0.8685, 0.3483, 0.9127], ["Be", 0.7793, 0.363, 0.8454], ["Be", 0.5276, 0.0501, 0.707], ["Be", 0.4456, 0.5688, 0.6981], ["O", 0.9407, 0.9744, 0.7648], ["Zr", 0.8399, 0.531, 0.7889], ["O", 0.3845, 0.464, 0.8189], ["O", 0.2147, 0.8942, 0.8491], ["Be", 0.1995, 0.4999, 0.7268], ["O", 0.4283, 0.8189, 0.7562], ["O", 0.5658, 0.7994, 0.8299], ["Be", 0.8132, 0.6472, 0.7258], ["O", 0.3517, 0.1829, 0.9617], ["O", 0.3247, 0.2548, 0.714], ["O", 0.7248, 0.4161, 0.6709], ["Be", 0.0663, 0.0301, 0.7032], ["O", 0.8174, 0.6753, 0.7614], ["Be", 0.5296, 0.309, 0.8356], ["Be", 0.018, 0.1471, 0.951], ["Be", 0.6388, 0.4798, 0.6855], ["Be", 0.244, 0.9424, 0.6902], ["Be", 0.8753, 0.4597, 0.6915], ["Be", 0.9982, 0.0318, 0.7968], ["Be", 0.7761, 0.1722, 0.7271], ["Be", 0.7361, 0.0813, 0.7817], ["O", 0.8079, 0.7959, 0.7147], ["Be", 0.492, 0.7198, 0.943], ["O", 0.9112, 0.8282, 0.9141], ["O", 0.0082, 0.9372, 0.8226], ["O", 0.8271, 0.3336, 0.7189], ["O", 0.7106, 0.8604, 0.6714], ["Be", 0.6274, 0.2364, 0.7888], ["O", 0.8897, 0.1863, 0.9597], ["Be", 0.2959, 0.7941, 0.7365]]}, "structure_after_r2scan": {"lattice_angstrom": [[9.567, 5.524, 0.0], [-9.567, 5.524, 0.0], [0.0, 0.0, 44.541]], "sites_fractional": [["Ga", 0.0033, 0.5007, 0.6298], ["Ga", 0.1672, 0.8292, 0.6286], ["Ga", 0.0056, 0.0021, 0.6289], ["Ga", 0.1671, 0.3288, 0.631], ["Ga", 0.3351, 0.6712, 0.6287], ["Ga", 0.3363, 0.1571, 0.632], ["Ga", 0.5023, 0.5026, 0.6318], ["Ga", 0.6713, 0.8352, 0.6294], ["Ga", 0.5083, 0.0002, 0.6271], ["Ga", 0.6773, 0.3456, 0.632], ["Ga", 0.839, 0.6722, 0.627], ["Ga", 0.8383, 0.1676, 0.6292], ["N", 0.167, 0.6647, 0.6141], ["N", 0.3372, 0.9944, 0.6151], ["N", 0.1747, 0.1663, 0.6158], ["N", 0.3341, 0.4997, 0.6177], ["N", 0.5051, 0.8303, 0.6137], ["N", 0.5018, 0.3327, 0.6184], ["N", 0.6671, 0.6659, 0.6154], ["N", 0.8375, 0.0006, 0.6145], ["N", 0.6732, 0.1757, 0.6164], ["N", 0.8402, 0.5053, 0.6146], ["N", 0.0076, 0.8388, 0.6138], ["N", 0.0041, 0.3345, 0.6157], ["Ga", 0.1662, 0.6663, 0.5711], ["Ga", 0.3332, 0.9993, 0.5715], ["Ga", 0.168, 0.1665, 0.572], ["Ga", 0.3334, 0.4997, 0.5726], ["Ga", 0.5008, 0.8324, 0.5708], ["Ga", 0.5002, 0.333, 0.5731], ["Ga", 0.666, 0.6666, 0.5716], ["Ga", 0.8337, 0.9998, 0.5713], ["Ga", 0.6682, 0.1691, 0.572], ["Ga", 0.8343, 0.5003, 0.5713], ["Ga", 0.0014, 0.8347, 0.5708], ["Ga", 0.0008, 0.3338, 0.5719], ["N", 0.0, 0.5, 0.5573], ["N", 0.1667, 0.8333, 0.5573], ["N", 0.0, 0.0, 0.5573], ["N", 0.1667, 0.3333, 0.5573], ["N", 0.3333, 0.6667, 0.5573], ["N", 0.3333, 0.1667, 0.5573], ["N", 0.5, 0.5, 0.5573], ["N", 0.6667, 0.8333, 0.5573], ["N", 0.5, 0.0, 0.5573], ["N", 0.6667, 0.3333, 0.5573], ["N", 0.8333, 0.6667, 0.5573], ["N", 0.8333, 0.1667, 0.5573], ["Ga", 0.0, 0.5, 0.5133], ["Ga", 0.1667, 0.8333, 0.5133], ["Ga", 0.0, 0.0, 0.5133], ["Ga", 0.1667, 0.3333, 0.5133], ["Ga", 0.3333, 0.6667, 0.5133], ["Ga", 0.3333, 0.1667, 0.5133], ["Ga", 0.5, 0.5, 0.5133], ["Ga", 0.6667, 0.8333, 0.5133], ["Ga", 0.5, 0.0, 0.5133], ["Ga", 0.6667, 0.3333, 0.5133], ["Ga", 0.8333, 0.6667, 0.5133], ["Ga", 0.8333, 0.1667, 0.5133], ["N", 0.1667, 0.6667, 0.4989], ["N", 0.3333, 1.0, 0.4989], ["N", 0.1667, 0.1667, 0.4989], ["N", 0.3333, 0.5, 0.4989], ["N", 0.5, 0.8333, 0.4989], ["N", 0.5, 0.3333, 0.4989], ["N", 0.6667, 0.6667, 0.4989], ["N", 0.8333, 1.0, 0.4989], ["N", 0.6667, 0.1667, 0.4989], ["N", 0.8333, 0.5, 0.4989], ["N", 0.0, 0.8333, 0.4989], ["N", 1.0, 0.3333, 0.4989], ["Ga", 0.1667, 0.6667, 0.455], ["Ga", 0.3333, 1.0, 0.455], ["Ga", 0.1667, 0.1667, 0.455], ["Ga", 0.3333, 0.5, 0.455], ["Ga", 0.5, 0.8333, 0.455], ["Ga", 0.5, 0.3333, 0.455], ["Ga", 0.6667, 0.6667, 0.455], ["Ga", 0.8333, 1.0, 0.455], ["Ga", 0.6667, 0.1667, 0.455], ["Ga", 0.8333, 0.5, 0.455], ["Ga", 0.0, 0.8333, 0.455], ["Ga", 1.0, 0.3333, 0.455], ["N", 0.0, 0.5, 0.4406], ["N", 0.1667, 0.8333, 0.4406], ["N", 0.0, 0.0, 0.4406], ["N", 0.1667, 0.3333, 0.4406], ["N", 0.3333, 0.6667, 0.4406], ["N", 0.3333, 0.1667, 0.4406], ["N", 0.5, 0.5, 0.4406], ["N", 0.6667, 0.8333, 0.4406], ["N", 0.5, 0.0, 0.4406], ["N", 0.6667, 0.3333, 0.4406], ["N", 0.8333, 0.6667, 0.4406], ["N", 0.8333, 0.1667, 0.4406], ["Ga", 0.0, 0.5, 0.3967], ["Ga", 0.1667, 0.8333, 0.3967], ["Ga", 0.0, 0.0, 0.3967], ["Ga", 0.1667, 0.3333, 0.3967], ["Ga", 0.3333, 0.6667, 0.3967], ["Ga", 0.3333, 0.1667, 0.3967], ["Ga", 0.5, 0.5, 0.3967], ["Ga", 0.6667, 0.8333, 0.3967], ["Ga", 0.5, 0.0, 0.3967], ["Ga", 0.6667, 0.3333, 0.3967], ["Ga", 0.8333, 0.6667, 0.3967], ["Ga", 0.8333, 0.1667, 0.3967], ["N", 0.1667, 0.6667, 0.3823], ["N", 0.3333, 1.0, 0.3823], ["N", 0.1667, 0.1667, 0.3823], ["N", 0.3333, 0.5, 0.3823], ["N", 0.5, 0.8333, 0.3823], ["N", 0.5, 0.3333, 0.3823], ["N", 0.6667, 0.6667, 0.3823], ["N", 0.8333, 1.0, 0.3823], ["N", 0.6667, 0.1667, 0.3823], ["N", 0.8333, 0.5, 0.3823], ["N", 0.0, 0.8333, 0.3823], ["N", 1.0, 0.3333, 0.3823], ["H", 0.3333, 1.0, 0.3594], ["H", 0.1667, 0.1667, 0.3594], ["H", 0.3333, 0.5, 0.3594], ["H", 0.5, 0.8333, 0.3594], ["H", 0.6667, 0.6667, 0.3594], ["H", 0.6667, 0.1667, 0.3594], ["H", 0.8333, 0.5, 0.3594], ["H", 0.0, 0.8333, 0.3594], ["H", 1.0, 0.3333, 0.3594], ["Ga", 0.9967, 0.4984, 0.0009], ["Ga", 0.1583, 0.8344, 0.9995], ["Ga", 0.9943, 0.9974, 0.003], ["Ga", 0.1653, 0.3301, 0.0003], ["Ga", 0.3314, 0.67, 0.9993], ["Ga", 0.3301, 0.1654, 0.0019], ["Ga", 0.494, 0.4963, 0.0005], ["Ga", 0.664, 0.8377, 0.9982], ["Ga", 0.4949, 0.0034, 0.9963], ["Ga", 0.6614, 0.3327, 0.0013], ["Ga", 0.829, 0.6661, 0.0017], ["Ga", 0.8359, 0.1696, 0.0], ["N", 0.1639, 0.6685, 0.0132], ["N", 0.3284, 0.9963, 0.0141], ["N", 0.163, 0.1634, 0.0161], ["N", 0.3285, 0.5023, 0.0141], ["N", 0.4975, 0.8381, 0.0128], ["N", 0.4981, 0.334, 0.0163], ["N", 0.6608, 0.6682, 0.0133], ["N", 0.827, 0.0, 0.0149], ["N", 0.6653, 0.1657, 0.013], ["N", 0.8299, 0.4989, 0.0149], ["N", 0.9948, 0.8313, 0.016], ["N", 0.0017, 0.3352, 0.0152], ["Ga", 0.1667, 0.6672, 0.0577], ["Ga", 0.3331, 0.9992, 0.0578], ["Ga", 0.1666, 0.1666, 0.059], ["Ga", 0.3323, 0.5003, 0.058], ["Ga", 0.5, 0.8348, 0.0572], ["Ga", 0.5, 0.3337, 0.059], ["Ga", 0.6655, 0.6672, 0.0577], ["Ga", 0.8317, 0.9998, 0.0584], ["Ga", 0.6661, 0.1657, 0.0574], ["Ga", 0.8328, 0.4996, 0.0585], ["Ga", 0.0, 0.8332, 0.059], ["Ga", 0.0006, 0.3335, 0.0585], ["N", 0.0, 0.5, 0.0727], ["N", 0.1667, 0.8333, 0.0727], ["N", 0.0, 0.0, 0.0727], ["N", 0.1667, 0.3333, 0.0727], ["N", 0.3333, 0.6667, 0.0727], ["N", 0.3333, 0.1667, 0.0727], ["N", 0.5, 0.5, 0.0727], ["N", 0.6667, 0.8333, 0.0727], ["N", 0.5, 0.0, 0.0727], ["N", 0.6667, 0.3333, 0.0727], ["N", 0.8333, 0.6667, 0.0727], ["N", 0.8333, 0.1667, 0.0727], ["Ga", 0.0, 0.5, 0.1166], ["Ga", 0.1667, 0.8333, 0.1166], ["Ga", 0.0, 0.0, 0.1166], ["Ga", 0.1667, 0.3333, 0.1166], ["Ga", 0.3333, 0.6667, 0.1166], ["Ga", 0.3333, 0.1667, 0.1166], ["Ga", 0.5, 0.5, 0.1166], ["Ga", 0.6667, 0.8333, 0.1166], ["Ga", 0.5, 0.0, 0.1166], ["Ga", 0.6667, 0.3333, 0.1166], ["Ga", 0.8333, 0.6667, 0.1166], ["Ga", 0.8333, 0.1667, 0.1166], ["N", 0.1667, 0.6667, 0.131], ["N", 0.3333, 1.0, 0.131], ["N", 0.1667, 0.1667, 0.131], ["N", 0.3333, 0.5, 0.131], ["N", 0.5, 0.8333, 0.131], ["N", 0.5, 0.3333, 0.131], ["N", 0.6667, 0.6667, 0.131], ["N", 0.8333, 1.0, 0.131], ["N", 0.6667, 0.1667, 0.131], ["N", 0.8333, 0.5, 0.131], ["N", 0.0, 0.8333, 0.131], ["N", 1.0, 0.3333, 0.131], ["Ga", 0.1667, 0.6667, 0.1749], ["Ga", 0.3333, 1.0, 0.1749], ["Ga", 0.1667, 0.1667, 0.1749], ["Ga", 0.3333, 0.5, 0.1749], ["Ga", 0.5, 0.8333, 0.1749], ["Ga", 0.5, 0.3333, 0.1749], ["Ga", 0.6667, 0.6667, 0.1749], ["Ga", 0.8333, 1.0, 0.1749], ["Ga", 0.6667, 0.1667, 0.1749], ["Ga", 0.8333, 0.5, 0.1749], ["Ga", 0.0, 0.8333, 0.1749], ["Ga", 1.0, 0.3333, 0.1749], ["N", 0.0, 0.5, 0.1893], ["N", 0.1667, 0.8333, 0.1893], ["N", 0.0, 0.0, 0.1893], ["N", 0.1667, 0.3333, 0.1893], ["N", 0.3333, 0.6667, 0.1893], ["N", 0.3333, 0.1667, 0.1893], ["N", 0.5, 0.5, 0.1893], ["N", 0.6667, 0.8333, 0.1893], ["N", 0.5, 0.0, 0.1893], ["N", 0.6667, 0.3333, 0.1893], ["N", 0.8333, 0.6667, 0.1893], ["N", 0.8333, 0.1667, 0.1893], ["Ga", 0.0, 0.5, 0.2332], ["Ga", 0.1667, 0.8333, 0.2332], ["Ga", 0.0, 0.0, 0.2332], ["Ga", 0.1667, 0.3333, 0.2332], ["Ga", 0.3333, 0.6667, 0.2332], ["Ga", 0.3333, 0.1667, 0.2332], ["Ga", 0.5, 0.5, 0.2332], ["Ga", 0.6667, 0.8333, 0.2332], ["Ga", 0.5, 0.0, 0.2332], ["Ga", 0.6667, 0.3333, 0.2332], ["Ga", 0.8333, 0.6667, 0.2332], ["Ga", 0.8333, 0.1667, 0.2332], ["N", 0.1667, 0.6667, 0.2476], ["N", 0.3333, 1.0, 0.2476], ["N", 0.1667, 0.1667, 0.2476], ["N", 0.3333, 0.5, 0.2476], ["N", 0.5, 0.8333, 0.2476], ["N", 0.5, 0.3333, 0.2476], ["N", 0.6667, 0.6667, 0.2476], ["N", 0.8333, 1.0, 0.2476], ["N", 0.6667, 0.1667, 0.2476], ["N", 0.8333, 0.5, 0.2476], ["N", 0.0, 0.8333, 0.2476], ["N", 1.0, 0.3333, 0.2476], ["H", 0.3333, 1.0, 0.2705], ["H", 0.1667, 0.1667, 0.2705], ["H", 0.3333, 0.5, 0.2705], ["H", 0.5, 0.8333, 0.2705], ["H", 0.6667, 0.6667, 0.2705], ["H", 0.6667, 0.1667, 0.2705], ["H", 0.8333, 0.5, 0.2705], ["H", 0.0, 0.8333, 0.2705], ["H", 1.0, 0.3333, 0.2705], ["Zr", 0.7981, 0.9426, 0.9205], ["O", 0.4685, 0.9478, 0.8574], ["O", 0.9365, 0.6362, 0.7119], ["Be", 0.2372, 0.3284, 0.6985], ["Be", 0.1407, 0.6082, 0.8162], ["Be", 0.3968, 0.1962, 0.7002], ["O", 0.0484, 0.2047, 0.7955], ["O", 0.6439, 0.8426, 0.9559], ["O", 0.5432, 0.9725, 0.6658], ["O", 0.9216, 0.734, 0.8593], ["O", 0.6487, 0.3343, 0.9593], ["O", 0.5206, 0.5189, 0.6742], ["Be", 0.676, 0.6917, 0.7828], ["Be", 0.895, 0.8098, 0.832], ["O", 0.8398, 0.672, 0.9604], ["Be", 0.2781, 0.8659, 0.8231], ["Be", 0.9423, 0.0987, 0.7479], ["O", 0.1151, 0.8164, 0.958], ["Zr", 0.1453, 0.2386, 0.8879], ["O", 0.9938, 0.2295, 0.8616], ["O", 0.864, 0.7227, 0.6667], ["Be", 0.416, 0.8526, 0.6825], ["Be", 0.2926, 0.2353, 0.7484], ["O", 0.2796, 0.726, 0.8266], ["Be", 0.4611, 0.9495, 0.7786], ["Be", 0.4221, 0.0211, 0.9241], ["O", 0.0128, 0.5218, 0.6715], ["O", 0.4675, 0.1698, 0.912], ["O", 0.8412, 0.1533, 0.7563], ["Be", 0.6325, 0.4947, 0.8684], ["O", 0.7452, 0.2259, 0.859], ["O", 0.0868, 0.3971, 0.7485], ["O", 0.1436, 0.8037, 0.6711], ["O", 0.4636, 0.3381, 0.8632], ["O", 0.3667, 0.9208, 0.7075], ["Be", 0.691, 0.032, 0.6817], ["Be", 0.6279, 0.7109, 0.836], ["O", 0.3441, 0.6999, 0.9566], ["O", 0.4842, 0.0441, 0.9563], ["O", 0.2908, 0.4803, 0.7072], ["O", 0.1658, 0.2807, 0.9603], ["O", 0.6007, 0.0948, 0.7772], ["Be", 0.9513, 0.4059, 0.7464], ["Be", 0.8517, 0.8504, 0.6794], ["Be", 0.9888, 0.7276, 0.6834], ["O", 0.4034, 0.7018, 0.8764], ["Zr", 0.7946, 0.5003, 0.9346], ["Be", 0.4187, 0.774, 0.8452], ["O", 0.2667, 0.4395, 0.8662], ["O", 0.777, 0.0698, 0.8149], ["Zr", 0.6645, 0.9948, 0.8561], ["Be", 0.6217, 0.4851, 0.754], ["O", 0.5046, 0.6371, 0.9187], ["Be", 0.425, 0.265, 0.8953], ["O", 0.3342, 0.1021, 0.6715], ["O", 0.3188, 0.7068, 0.6687], ["O", 0.4478, 0.4582, 0.9612], ["O", 0.6922, 0.4466, 0.8393], ["O", 0.1256, 0.46, 0.8145], ["Be", 0.3665, 0.1029, 0.791], ["Be", 0.1399, 0.3301, 0.7731], ["O", 0.732, 0.0717, 0.9012], ["O", 0.2763, 0.1016, 0.7637], ["Be", 0.5407, 0.6954, 0.8856], ["O", 0.8412, 0.1464, 0.6703], ["Be", 0.9225, 0.3343, 0.9445], ["O", 0.9832, 0.6398, 0.9088], ["O", 0.9641, 0.5373, 0.7611], ["O", 0.3498, 0.9595, 0.7969], ["Be", 0.1368, 0.9883, 0.8473], ["Be", 0.2734, 0.5679, 0.8832], ["O", 0.9816, 0.4837, 0.9593], ["Be", 0.3176, 0.3012, 0.9509], ["O", 0.8008, 0.3421, 0.8071], ["O", 0.1481, 0.5486, 0.9021], ["Be", 0.166, 0.648, 0.6838], ["O", 0.134, 0.2791, 0.6708], ["O", 0.9364, 0.4852, 0.8599], ["O", 0.6553, 0.0524, 0.7141], ["O", 0.5524, 0.5374, 0.7754], ["O", 0.9933, 0.1226, 0.9166], ["Be", 0.932, 0.7412, 0.8934], ["O", 0.6933, 0.8454, 0.8827], ["Be", 0.3328, 0.9244, 0.873], ["Be", 0.2451, 0.4545, 0.831], ["Be", 0.968, 0.6309, 0.8487], ["O", 0.671, 0.8125, 0.7642], ["Zr", 0.9373, 0.2689, 0.8238], ["Be", 0.9873, 0.4968, 0.893], ["O", 0.5298, 0.2064, 0.7151], ["O", 0.6645, 0.3731, 0.7642], ["O", 0.1449, 0.969, 0.7135], ["Be", 0.8191, 0.8419, 0.752], ["Be", 0.9667, 0.8352, 0.9481], ["O", 0.1808, 0.6409, 0.7196], ["O", 0.7504, 0.7224, 0.8156], ["O", 0.9868, 0.9989, 0.671], ["O", 0.5225, 0.7155, 0.7148], ["Be", 0.6665, 0.3384, 0.7289], ["O", 0.6855, 0.4988, 0.9013], ["Be", 0.5358, 0.7835, 0.7475], ["O", 0.5661, 0.5946, 0.8614], ["O", 0.2856, 0.3491, 0.7665], ["O", 0.1838, 0.1108, 0.8691], ["O", 0.3112, 0.8848, 0.9077], ["Be", 0.4574, 0.49, 0.928], ["O", 0.0103, 0.1308, 0.7165], ["O", 0.3495, 0.3358, 0.914], ["Be", 0.7857, 0.2239, 0.8924], ["O", 0.6644, 0.4993, 0.7199], ["O", 0.492, 0.2298, 0.807], ["Be", 0.6669, 0.7852, 0.7024], ["Be", 0.9831, 0.1588, 0.6826], ["Be", 0.4055, 0.4456, 0.7871], ["O", 0.0161, 0.6441, 0.8155], ["O", 0.1661, 0.8117, 0.7514], ["Be", 0.1836, 0.9569, 0.7469], ["Be", 0.4199, 0.4565, 0.8529], ["Be", 0.4952, 0.2001, 0.9484], ["Zr", 0.185, 0.7112, 0.9313], ["O", 0.9677, 0.9797, 0.962], ["Be", 0.0588, 0.665, 0.7383], ["O", 0.8699, 0.356, 0.9129], ["Be", 0.784, 0.3739, 0.8457], ["Be", 0.5186, 0.0609, 0.7126], ["Be", 0.4414, 0.5729, 0.6987], ["O", 0.9466, 0.9769, 0.7647], ["Zr", 0.8374, 0.5406, 0.792], ["O", 0.3743, 0.4574, 0.8195], ["O", 0.2213, 0.9118, 0.8504], ["Be", 0.1948, 0.5085, 0.7269], ["O", 0.4266, 0.8254, 0.7567], ["O", 0.5652, 0.8062, 0.831], ["Be", 0.8114, 0.6538, 0.726], ["O", 0.3545, 0.1891, 0.9617], ["O", 0.3151, 0.2601, 0.7137], ["O", 0.7204, 0.4193, 0.6714], ["Be", 0.0647, 0.0367, 0.7032], ["O", 0.8066, 0.6739, 0.7619], ["Be", 0.5362, 0.3198, 0.8346], ["Be", 0.0185, 0.1515, 0.951], ["Be", 0.6338, 0.4825, 0.6861], ["Be", 0.2434, 0.9495, 0.6904], ["Be", 0.871, 0.4664, 0.692], ["Be", 0.0051, 0.0421, 0.7963], ["Be", 0.7737, 0.1805, 0.7289], ["Be", 0.7315, 0.0802, 0.7821], ["O", 0.8072, 0.8009, 0.7152], ["Be", 0.4937, 0.7264, 0.9436], ["O", 0.9134, 0.8371, 0.9148], ["O", 0.0172, 0.9561, 0.8233], ["O", 0.8231, 0.343, 0.7211], ["O", 0.7085, 0.8552, 0.6711], ["Be", 0.6271, 0.2443, 0.7891], ["O", 0.8919, 0.1934, 0.9598], ["Be", 0.2934, 0.8017, 0.7372]]}, "definitions": "The barrier for holes is the channel's valence edge less the insulator's, and that for electrons is the insulator's conduction edge less the channel's. By our own rule, the glass's valence edge passes over one filled level for every 20 anions, which in oxides usually puts it 0.2 to 0.7 eV under the highest, and with nitrogen can put it further. Its conduction edge passes over up to as many empty levels that are spread over fewer than ten atoms.", "run_times": ["r²SCAN and HSE06 on the channel's crystal (4 atoms): 11 s on 16 vCPUs (Intel Xeon).", "melt, quench and vibrations of the glass with PET-MAD, 6 runs (141 atoms): 2,813 to 4,764 s each on 4 vCPUs (AMD EPYC).", "r²SCAN relaxation of the glass in the DFT code, 6 runs (141 atoms): 96 to 371 s each on 16 vCPUs (AMD EPYC, Intel Xeon).", "levels of the glass in the DFT code, once with HSE06 and twice with dielectric-dependent PBE0, 6 runs (141 atoms): 132 to 295 s each on 16 vCPUs (AMD EPYC, Intel Xeon).", "melt and quench of the insulator on the channel with PET-MAD, 10 runs (324 atoms): 792 to 4,879 s each on 16 vCPUs (AMD EPYC, Intel Xeon).", "r²SCAN relaxation of the stack in the DFT code, 10 runs (414 atoms): 320 to 986 s each on 16 vCPUs (AMD EPYC, Intel Xeon)."]}